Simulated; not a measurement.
{"reaction": "ZrCl4(AsH3) → ZrCl4 + AsH3", "what": "Loss of AsH3 from (arsine)tetrachlorozirconium as a neutral molecule, in the gas", "ligands": {"AsH3": "arsine"}, "about": "Each species is calculated as one uncharged molecule in vacuum, in its lowest form found, whatever its form in a real solid, liquid or vapour. Molecules are chosen to fill series, and some have never been made.", "series": ["Loss of AsH3 from MCl4(AsH3) as a neutral molecule, in the gas", "Loss of L from ZrCl4L as a neutral molecule, in the gas", "Loss of AsH3 from Zr(AsH3)Z4 as a neutral molecule, in the gas"], "method": {"program": "The DFT code, in Gaussian basis sets, with all electrons and scalar relativity (X2C).", "structures": "Shapes, conformers and spins were searched with the learned potential OrbMol-v2. The lowest few of each spin were then relaxed in PBE0-D3(BJ), which also gave the harmonic vibrations. That used x2c-TZVPPall on C and H, and the energies' basis on other atoms.", "energies": "Single points on those structures, each with a search for lower electronic states, in x2c-TZVPPall (quadruple zeta from K on) with added diffuse functions, and with no counterpoise correction. Open shells are unrestricted, and so is a singlet where that lowers it. Each species has the spin that is lowest in ωB97M-V, which is the main method. ωB97M(2) is a double hybrid.", "CCSD(T)": "On restricted Hartree–Fock orbitals, in x2c-TZVPPall, plus MP2's change on going to x2c-QZVPPall with added diffuse functions. Hf to Hg instead have cc-pwCVTZ-PP and cc-pwCVQZ-PP, with core potentials. The valence is correlated, with any shells just under it, and the rest is frozen. It isn't extrapolated to a complete basis.", "thermal_terms": "An ideal gas at 1 bar, of rigid rotors with PBE0-D3(BJ)'s unscaled harmonic vibrations. The entropy of modes under about 100 cm⁻¹ is damped by Grimme's formula. Only one conformer counts, so entropies and free energies of floppy molecules are rough. All the methods share these terms, and the spin–orbit shift.", "charges_and_bond_orders": "Intrinsic charges and spin populations come from the DFT code's own form of intrinsic atomic orbitals, and bond orders are Wiberg–Mayer indices in similar orbitals.", "spin_orbit_coupling": "Its shift is that of self-consistent two-component PBE0, in a triple-zeta basis with spin–orbit core potentials on heavy atoms. A light degenerate radical has its first-order lowering instead, and a free F, Cl or Br atom has its hydride's shift plus that lowering (an atom's from the DFT code's built-in PBE atom)."}, "check_against_measurements": "This reaction counts as unchecked, as the check had too few cases like it. On 25 measured binding enthalpies of neutral ligands (mostly CO on transition metals, and amines and ethers on group 13), ωB97M-V is off by a mean of 13 kJ/mol (12%), and misses the marks that were set beforehand.", "check_of_the_search": "Of 139 random reactions that were searched again, with 2.5 times the effort and other random starts, 0 of 263 species and 2 of 32 saddles came out over 4 kJ/mol lower. The largest fall in a barrier was 41 kJ/mol (13%). The reaction enthalpies moved by a mean of 0.1 kJ/mol (0.04%). That leaves out 1 whose repeat hadn't ended.", "products_less_reactants": {"enthalpy_at_298_K_kJ_per_mol": {"ωB97M-V": 28.5, "PBE0-D3(BJ)": 32.5, "r²SCAN-D4": 25.5, "ωB97M(2)": 31.3, "CCSD(T)": 28.8}, "agreement": "The 5 values agree on its sign. They span 7 kJ/mol, or 25% of ωB97M-V's.", "its_parts_kJ_per_mol": {"ωB97M-V electronic energy": 35.1, "spin–orbit shift": 0.0, "PBE0-D3(BJ) zero-point energy": -6.1, "heating to 298 K": -0.5}, "PBE0-D3(BJ)_entropy_at_298_K_J_per_mol_K": 132, "ωB97M-V_Gibbs_energy_at_1_bar_kJ_per_mol": {"298 K": -11, "500 K": -39, "700 K": -67}, "D3(BJ)_dispersion's_part_of_PBE0's_value_kJ_per_mol": 14.3}, "the_broken_bond_in_PBE0-D3(BJ)": {"ligand": "AsH3", "distances_Å": {"Zr–As": 2.996}, "bond_order": 0.31, "relaxed_force_constant_N_per_m": 36, "ligand's_intrinsic_charge_e": 0.16, "ligand's_Bader_charge_e": 0.09, "electronic_energy_to_part_the_unrelaxed_fragments_kJ_per_mol": 61, "their_relaxation_afterwards_kJ_per_mol": {"the rest": -17, "the ligand": -5}}, "ceilings_on_the_rate": {"method": "A rough ceiling, as no path was searched: the equilibrium constant, times the rate at which the two products would rejoin if every collision of hard spheres 5 Å across did so, and at most kT/h. A barrier to rejoining, a change of spin or the need to line up makes the real rate lower, perhaps by powers of ten. It's the forward rate alone, in the high-pressure limit, so a small molecule at a reactor's pressure can be far slower, and a surface far faster. The rates aren't checked against measurements, and an error of 10 kJ/mol changes one 8-fold at 300 °C. The methods share their entropies, whose error can be tenfold too, and isn't in the spread.", "200 °C": "In every method it's at the cap that kT/h sets, 10^13.0 per s, so the energies don't limit it.", "300 °C": "In every method it's at the cap that kT/h sets, 10^13.1 per s, so the energies don't limit it.", "400 °C": "In every method it's at the cap that kT/h sets, 10^13.1 per s, so the energies don't limit it."}, "species": [{"species": "ZrCl4(AsH3)", "name": "(arsine)tetrachlorozirconium", "formula": "H3AsCl4Zr", "spin": "singlet", "starts_relaxed": {"by the learned potential": 32, "by DFT, until clearly higher": 3}, "in_PBE0-D3(BJ)": {"bonds_to_the_centre": [{"ligand": "Cl", "count": 3, "distances_Å": {"Zr–Cl": 2.345}, "bond_order": 0.99, "relaxed_force_constant_N_per_m": 210, "ligand's_intrinsic_charge_e": -0.35}, {"ligand": "Cl", "count": 1, "distances_Å": {"Zr–Cl": 2.331}, "bond_order": 1.03, "relaxed_force_constant_N_per_m": 231, "ligand's_intrinsic_charge_e": -0.32}, {"ligand": "AsH3", "count": 1, "distances_Å": {"Zr–As": 2.996}, "bond_order": 0.31, "relaxed_force_constant_N_per_m": 36, "ligand's_intrinsic_charge_e": 0.16}], "angles_degrees": {"As–Zr–Cl": [79, 180], "Cl–Zr–Cl": [101, 117]}, "centre's_charge_e": {"intrinsic": 1.2, "Bader": 2.37}, "dipole_moment_D": 3.85, "highest_filled_level_eV": -8.48, "orbital_gap_eV": 5.95, "zero_point_energy_kJ_per_mol": 76.3, "entropy_at_298_K_J_per_mol_K": 454, "strongest_harmonic_infrared_bands_[cm⁻¹,km/mol]": [[395, 161], [406, 229], [900, 92], [2258, 80], [2281, 67]], "atoms_Å": "Zr 0.000 0.000 0.000; Cl -1.170 -1.359 1.511; Cl -1.097 1.936 -0.739; Cl -0.093 -1.312 -1.924; Cl 2.319 0.159 0.308; As 0.119 1.687 2.473; H 0.780 1.158 3.717; H 0.819 3.018 2.445; H -1.151 2.160 3.126"}}, {"species": "ZrCl4", "name": "zirconium tetrachloride", "formula": "Cl4Zr", "spin": "singlet", "starts_relaxed": {"by the learned potential": 16, "by DFT, until clearly higher": 3}, "in_PBE0-D3(BJ)": {"bonds_to_the_centre": [{"ligand": "Cl", "count": 4, "distances_Å": {"Zr–Cl": 2.316}, "bond_order": 1.06, "relaxed_force_constant_N_per_m": 249, "ligand's_intrinsic_charge_e": -0.32}], "angles_degrees": {"Cl–Zr–Cl": [109, 110]}, "centre's_charge_e": {"intrinsic": 1.26, "Bader": 2.37}, "dipole_moment_D": 0.0, "highest_filled_level_eV": -9.71, "orbital_gap_eV": 7.02, "zero_point_energy_kJ_per_mol": 13.0, "entropy_at_298_K_J_per_mol_K": 363, "strongest_harmonic_infrared_bands_[cm⁻¹,km/mol]": [[105, 8], [427, 352]], "atoms_Å": "Zr 0.000 0.000 0.000; Cl 0.553 -2.246 0.125; Cl 0.096 0.698 -2.206; Cl 1.498 1.234 1.263; Cl -2.144 0.314 0.816"}}, {"species": "AsH3", "name": "arsine", "formula": "H3As", "smiles": "[AsH3]", "spin": "singlet"}], "run_times": ["search over shapes, conformers and spins, with the learned potential OrbMol-v2, 3 runs (4 to 9 atoms): 15 to 86 s each on 4 vCPUs (AMD EPYC).", "PBE0-D3(BJ) relaxations and vibrations, in the DFT code (9 atoms): 582 s on 8 vCPUs (AMD EPYC).", "single points in four functionals, with PBE0's charges and bond orders, in the DFT code (9 atoms): 100 s on 8 vCPUs (AMD EPYC).", "PBE0-D3(BJ) relaxations and vibrations, in the DFT code, 2 runs (4 to 5 atoms): 25 to 208 s each on 4 vCPUs (AMD EPYC).", "single points in four functionals, with PBE0's charges and bond orders, in the DFT code, 2 runs (4 to 5 atoms): 11 to 40 s each on 4 vCPUs (AMD EPYC).", "PBE0 single points without and with spin–orbit coupling, in the DFT code, 3 runs (4 to 9 atoms): 3 to 24 s each on 4 vCPUs (AMD EPYC).", "CCSD(T) in a triple-zeta basis, and MP2 in a quadruple-zeta one, in the DFT code (9 atoms): 161 s on 16 vCPUs (AMD EPYC).", "CCSD(T) in a triple-zeta basis, and MP2 in a quadruple-zeta one, in the DFT code (5 atoms): 30 s on 8 vCPUs (AMD EPYC).", "CCSD(T) in a triple-zeta basis, and MP2 in a quadruple-zeta one, in the DFT code (4 atoms): 5 s on 4 vCPUs (AMD EPYC).", "PBE0-D3(BJ) single points of the two unrelaxed fragments, in the DFT code (5 atoms): 13 s on 4 vCPUs (AMD EPYC)."]}